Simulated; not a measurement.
{"formula": "Ag2Al2Te3S", "space_group": "C2", "property": "point defect", "of": {"defect": "Te vacancy", "site": ["Te", "2a", 0, 0.7032, 0]}, "method": {"name": "HSE06 supercell at one k-point, with the atoms held where r²SCAN+rVV10 left them after a search in PBEsol, and corrected for its size", "program": "VASP 6.6.1, with our DFT code for the band gap and the permittivities, and pydefect 0.10.1 for the correction", "known_error": "Seven anion vacancies' levels were 0.5 eV from measured ones on average."}, "notes": ["Charges from +2 to −2 were calculated, in a supercell of 48 atoms whose images lie 11.5 Å apart. There, at one mean-value k-point, away from Γ, VASP relaxed 17 defect structures with PBEsol, and then, with r²SCAN+rVV10, the best at each charge that the defect held. A relaxation stops, often at its first step in the second functional, once it is predicted to gain under 4 meV more in the first or 8 meV in the second, and that gain is counted. One that runs out of steps may have up to 50 meV left. The size correction (after Kumagai and Oba) uses a static permittivity of 8.9 to 9.5 by axis. Of two sites it is on the one that is lowest at a charge of +2, by 0.35 eV in PBEsol. Its other charges were started only there, and on another site its levels may differ.", "The remaining notes are on the crystal's structure and ground state.", "r²SCAN+rVV10 puts Cu's and Ag's filled d levels too high, so such a compound's gap is typically 0.6 to 1.1 eV too narrow, and can close."], "caution": "Some of these results are doubtful; see the notes after them.", "values": {"host_band_gap_eV": 2.15, "stable_charges": [2, 0, -1, -2], "transition_levels": [{"charges": "+2/0", "above_valence_band_eV": 0.64, "below_conduction_band_eV": 1.52}, {"charges": "0/-1", "above_valence_band_eV": 1.47, "below_conduction_band_eV": 0.69}, {"charges": "-1/-2", "above_valence_band_eV": 1.67, "below_conduction_band_eV": 0.49}]}, "structure": {"cell": {"a": 12.931, "b": 6.252, "c": 6.12, "beta": 116.75}, "sites": [["Ag", "4c", 0.1121, 0, 0.8313], ["Al", "4c", 0.1183, 0.4647, 0.3849], ["Te", "2a", 0, 0.7032, 0], ["Te", "4c", 0.2476, 0.2207, 0.2635], ["S", "2b", 0, 0.2751, 0.5]], "relaxed_in": "r²SCAN+rVV10", "starting_structure": "a calculated one, made by putting other elements into a structure from the Materials Project or the Crystallography Open Database and relaxing it with the learned potential PET-OMat"}, "ground_state": {"method": "r²SCAN+rVV10", "program": "our DFT code", "energy_above_hull_meV_per_atom": 37, "magnetic_order": "none"}, "notes_on_the_results": {"notes": ["VASP then ran HSE06 on five of the defect's structures and on the perfect cell, with the atoms held. Those are the states that were stable in r²SCAN or might become so, and the hybrid hasn't tested any other charge. The valence-band top is the perfect cell's highest level, moved by r²SCAN's step from its k-point to the true top, and the gap of 2.2 eV is HSE06's by our DFT code. These values leave out spin–orbit coupling, which narrows the ground state's gap by 0.09 eV.", "As the Fermi level rises through the gap, the defect's charge goes from +2 to 0, then −1, then −2. (+2/0) lies 0.64 eV above the valence-band top and 1.52 eV below the conduction-band bottom. It takes more than one electron at once (negative U), and there the charge +1 lies 0.57 eV higher. (0/−1) lies 1.47 eV above the valence-band top and 0.69 eV below the conduction-band bottom. (−1/−2) lies 1.67 eV above the valence-band top and 0.49 eV below the conduction-band bottom.", "Counting from the valence-band top, the study from r²SCAN+rVV10's energies, in the same gap, has (+2/0) at 0.40 eV; (0/−1) at 1.38 eV; (−1/−2) at 1.67 eV.", "At a charge of +2, one Al atom nearby moves 1.0 Å away from the site, and then has 1 S at 2.21 Å and 2 Te at 2.56 Å, while one other Al atom moves 1.0 Å away from the site. At a charge of 0, one Ag atom nearby moves 1.8 Å towards the site, and then has 1 Ag at 2.62 Å, 1 Te at 2.80 Å and 2 Al at 2.83 to 2.87 Å, while one other Ag atom moves 1.8 Å towards the site. At a charge of −1, with one unpaired electron and 69% of the atoms' spin on two Al, two Ag and two Te, one Ag atom nearby moves 2.2 Å, into the empty site, and then has 2 Al at 2.59 to 2.65 Å and 1 Ag at 2.73 Å, while one other Ag atom moves 1.3 Å. At a charge of −2, one Ag atom nearby moves 2.5 Å, into the empty site, and then has 2 Al at 2.46 to 2.59 Å and 1 Ag at 2.72 Å, while one other Ag atom moves 1.4 Å.", "At a charge of −1 and −2 it has in effect become Ag on Te's site beside a vacancy of Ag. No barrier to that change was calculated, so a plain vacancy may persist, with other levels. Only the nearest neighbours are listed, so longer bonds may be left out.", "The charge −1 is stable by only 0.10 eV, which is within this method's error, so it may not be stable at all."]}, "run_times": {"this_property": ["Our DFT code, r²SCAN single point, 2 runs (8 atoms): 8 s (48 k-points) and 11 s (180 k-points) on 4 vCPUs.", "Our DFT code, r²SCAN single point with band energies, 3 runs (8 atoms): from 8 s (48 k-points, bands at 5 k-points) to 20 s (48 k-points, bands at 106 k-points) on 4 vCPUs, summing to 36 s.", "Our DFT code, HSE06 single point with band energies (8 atoms, 50 k-points, bands at 4 k-points): 2.2 min on 16 vCPUs (AMD EPYC).", "Our DFT code, r²SCAN DFPT Γ-point phonons, permittivity and Born charges with their ground state (8 atoms, 72 k-points, further k-points of its own for the field's response): 76 s on 16 vCPUs (Intel Xeon).", "pydefect, finite-size charge corrections, 21 runs: 1 to 4 s each on 4 vCPUs, summing to 45 s.", "Its runs, timed or not, include those on the perfect crystal, and the semilocal search for the defect's structures."]}}